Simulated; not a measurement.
{"formula": "Y3Al2", "space_group": "P4_2/mnm", "property": "a calculation that gave no result", "of": {"calculation": "magnetocrystalline anisotropy", "settings": {"functional": "r2SCAN", "self-consistent": false}}, "method": {"name": "magnetocrystalline anisotropy, for the crystal as relaxed in r²SCAN", "program": "dft"}, "notes": ["The remaining notes are on the crystal's structure and ground state.", "A real form can lie above another if it is made at high pressure or temperature. DFT can also misrank two forms, as r²SCAN puts rutile above anatase, and hcp Co above bcc."], "caution": "The crystal's structure or ground state is in some doubt; see the notes after the results.", "structure": {"cell": {"a": 8.249, "c": 7.667}, "sites": [["Y", "4d", 0, 0.5, 0.25], ["Y", "4f", 0.1538, 0.1538, 0], ["Y", "4g", 0.2981, 0.7019, 0], ["Al", "8j", 0.3827, 0.3827, 0.1964]], "relaxed_in": "r²SCAN", "starting_structure": "a calculated one from the Materials Project"}, "ground_state": {"method": "r²SCAN", "program": "dft", "energy_above_hull_meV_per_atom": 16, "magnetic_order": "ferromagnetic", "kind_of_order_is_decided_in_this_method": false}, "notes_on_the_results": {"notes": ["The anisotropy is not settled, since the spins' response to spin–orbit coupling could not be solved.", "The remaining notes are on the crystal's structure and ground state.", "The crystal lies 16 meV per atom above another structure of this formula, one built by analogy with a form of Y₃Ga₂, in space group I4/mcm.", "The magnetic order is undecided, since the lowest states are too close to rank with confidence. DFT often gives a metal weak moments that the real one lacks, so this one's may not be real."]}, "run_times": {"this_calculation": ["r²SCAN single point with force-theorem magnetic anisotropy, stopped by an error, 2 runs (20 atoms, 5×5×5 k-mesh, spin-polarised): 80 s to 3.1 min each on 16 vCPUs (AMD EPYC)."]}}